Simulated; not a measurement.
{"subject": "a clean grain boundary", "material": "W (bcc)", "boundary": "Σ25 (710)[001] symmetric tilt boundary", "method": "Plane-wave PAW DFT in our DFT code, at 0 K, without vibrations or spin–orbit coupling. The cell is a periodic bicrystal of 56 atoms, with two equivalent boundaries about 13 Å apart. r²SCAN relaxed its atoms (to 0.01 eV/Å, from a shaken start in place of the program's test for saddles) and its third vector, with the other two held at r²SCAN's bulk lattice. The boundary's energy is the bicrystal's excess over the perfect crystal, on the same k-points in the plane. The work of separation is the energy to part one boundary into two faces in the same repeat, so it has no plastic work and no larger reconstruction. The faces are as the cut leaves them, and may keep part of the boundary. r²SCAN relaxed the faces on a coarser mesh, and their energy is on the bicrystal's. The values in PBEsol and RPBE are single points on r²SCAN's structures, scaled evenly to each method's own bulk volume. The bicrystal's mesh has 96 k-points, a Gaussian smearing of 0.15 eV is extrapolated to none, and the smooth cutoff's middle is 450 eV in r²SCAN, 450 eV in PBEsol and 450 eV in RPBE. The search for lower electronic states was on for these energies.", "search": "Potentials only proposed the structures. 1,241 trials, many with annealing, varied the grains' slide and the boundary's number of atoms, in repeats of up to 2 coincidence cells. Most ran on the learned potential NEP89, and the learned potential PET-MAD ranked the best. The first two searches, which were independent, ended on the same energy. No other form came close on the potential, and r²SCAN relaxed this one. The cut is the weakest that the potential found among 36 flat and wavy ones, with the two weakest compared in r²SCAN.", "lab_check": "This sort missed its lab check, of clean boundaries in metals. The median of three of our higher-energy boundaries stood for a polycrystal. The energies were measured hot, and ours are at 0 K. Works of separation are unchecked.", "our_tests": "These are of samples from all our crystals. Of 62 boundaries searched again, about three times as long and from other seeds, 4 fell by 3 to 5% in energy and no other by over 1%. In 30, grains 1.7 times as thick changed the energy by 1.3% on average (at most 6.5%), and the excess volume by 0.03 Å (10% of its mean). Relaxing 13 again, with no symmetry and the program's own tolerances and test for saddles, left 12 within 0.5%, while one grain of the other transformed. On six, VASP's r²SCAN was within 3% of our DFT code's in the work of separation, and in the energy within 4%, or 0.003 J/m² for a twin of 0.02.", "geometry": {"relation": "The upper grain is the lower one turned by 180° about the boundary's normal.", "disorientation_deg": 16.3, "lower_grain's_directions": {"x": "[001]", "y": "[1-70]"}, "r²SCAN_lattice_constants_A": [3.169, 3.169, 3.169], "in_series": ["symmetric tilt about [001], at 16.3° (the tilt angle, which is 0° on (100))"]}, "boundary_energy_J_m2": {"r²SCAN": 2.242, "PBEsol": 2.144, "RPBE": 2.004}, "work_of_separation_J_m2": {"r²SCAN": 6.31, "PBEsol": 6.43, "RPBE": 5.47}, "agreement": "The methods agree on the sign of the boundary's energy, and span 11% of r²SCAN's value. The methods agree on the sign of the work of separation, and span 15% of r²SCAN's value.", "r²SCAN_form": {"about": "A bond joins atoms within 3.83 Å. An atom is disturbed if its nearest shells, of twelve or more atoms, lie, as a root mean square, over a tenth of the shortest bond from their places in either grain. A hole's radius is the distance from its middle to the nearest nucleus. Counts are for one boundary.", "excess_volume_A3_per_A2": 0.22, "repeat_in_coincidence_cells": 1, "repeat's_area_A2": 35.5, "the_boundary's_plane_is": "a mirror", "disturbed_atoms_per_nm2": 19.7, "net_bonds_missing_per_nm2": 8.4, "bonds_cut_in_separation_per_nm2": 64.8, "shortest_distances_A": {"bicrystal": {"W–W": 2.58}, "bulk": {"W–W": 2.74}}, "roomiest_hole's_radius_A": {"bicrystal": 2.37, "bulk": 1.77}}, "r²SCAN_sites": {"about": "The 11 most disturbed of the boundary's unlike sites, and then the bulk's.", "columns": ["element", "height_over_the_boundary_A", "in_each_repeat", "bonds", "shortest_bond_A", "mean_bond_A", "voronoi_volume_A3", "bader_charge_e"], "rows": [["W", 1.29, 2, 12, 2.58, 2.87, 16.3, -0.02], ["W", 0.0, 1, 15, 2.91, 3.15, 19.9, 0.11], ["W", 0.0, 1, 13, 2.66, 2.84, 15.0, -0.02], ["W", 2.29, 2, 13, 2.61, 2.94, 16.8, -0.07], ["W", 0.0, 1, 14, 2.73, 2.95, 16.2, 0.0], ["W", 1.66, 2, 14, 2.73, 2.98, 17.0, 0.01], ["W", 1.56, 2, 14, 2.66, 2.92, 15.7, 0.0], ["W", 3.58, 2, 14, 2.67, 2.96, 16.1, -0.01], ["W", 2.97, 2, 14, 2.68, 2.91, 15.6, 0.01], ["W", 3.21, 2, 14, 2.67, 2.94, 16.1, 0.0], ["W", 4.23, 2, 14, 2.67, 2.92, 15.9, 0.03], ["W", "bulk", null, 14, 2.74, 2.93, 15.9, 0.0]]}, "r²SCAN_structure": {"about": "The relaxed bicrystal, in Cartesian Å. One boundary lies at z = 12.76, and the other at about 0.", "cell": [[3.169, 0.0, 0.0], [-1.584, 11.204, 0.0], [0.0, 0.0, 25.528]], "atoms": ["W -0.79 7.95 0.00", "W 2.38 4.80 0.00", "W 2.38 1.53 0.00", "W 0.79 9.72 1.29", "W 0.79 6.49 1.56", "W 0.79 3.33 1.66", "W 0.79 0.33 2.29", "W -0.79 8.29 2.97", "W 2.38 5.10 3.21", "W 2.38 2.05 3.58", "W 0.79 10.12 4.23", "W 0.79 6.93 4.65", "W 0.79 3.80 4.97", "W 0.79 0.69 5.44", "W -0.79 8.74 6.02", "W -0.79 5.60 6.38", "W 2.38 2.46 6.75", "W 0.79 10.52 7.32", "W 0.79 7.40 7.79", "W 0.79 4.27 8.11", "W 0.79 1.09 8.54", "W -0.79 9.16 9.19", "W -0.79 6.10 9.56", "W 2.38 2.91 9.79", "W 0.79 10.87 10.47", "W 0.79 7.88 11.10", "W 0.79 4.72 11.20", "W 0.79 1.48 11.47", "W 2.38 3.25 12.76", "W -0.79 6.40 12.76", "W -0.79 9.67 12.76", "W 0.79 1.48 14.05", "W 0.79 4.72 14.33", "W 0.79 7.88 14.43", "W 0.79 10.87 15.06", "W 2.38 2.91 15.74", "W -0.79 6.10 15.97", "W -0.79 9.16 16.34", "W 0.79 1.09 16.99", "W 0.79 4.27 17.41", "W 0.79 7.40 17.73", "W 0.79 10.52 18.20", "W 2.38 2.46 18.78", "W -0.79 5.60 19.15", "W -0.79 8.74 19.51", "W 0.79 0.69 20.09", "W 0.79 3.80 20.56", "W 0.79 6.93 20.88", "W 0.79 10.12 21.30", "W 2.38 2.05 21.95", "W 2.38 5.10 22.32", "W -0.79 8.29 22.56", "W 0.79 0.33 23.23", "W 0.79 3.33 23.87", "W 0.79 6.49 23.96", "W 0.79 9.72 24.24"]}, "run_times": ["search for the boundary's low forms, on the learned potential NEP89 (in LAMMPS) and the learned potential PET-MAD, 2 runs: 302 to 374 s each on 16 vCPUs (AMD EPYC).", "r²SCAN relaxation of the bulk, in our DFT code (1 atoms): 18 s on 16 vCPUs (AMD EPYC).", "r²SCAN relaxation of one form of the boundary, with single points of it and of the perfect crystal, in our DFT code (56 atoms): 229 s on 16 vCPUs (Intel Xeon).", "r²SCAN single points of the bicrystal and the perfect crystal, in our DFT code (56 atoms): 668 s on 16 vCPUs (AMD EPYC).", "search for the weakest cut, on the learned potential PET-MAD (56 atoms): 47 s on 16 vCPUs (AMD EPYC).", "r²SCAN relaxation and single point of the cleaved cell, in our DFT code, 2 runs (56 atoms): 1,774 to 2,227 s each on 16 vCPUs (AMD EPYC, Intel Xeon).", "PBEsol relaxation of the bulk, in our DFT code (1 atoms): 13 s on 16 vCPUs (AMD EPYC).", "PBEsol single points of the bicrystal and the perfect crystal, in our DFT code (56 atoms): 588 s on 16 vCPUs (Intel Xeon).", "PBEsol single point of the cleaved cell, in our DFT code (56 atoms): 610 s on 16 vCPUs (AMD EPYC).", "RPBE relaxation of the bulk, in our DFT code (1 atoms): 14 s on 16 vCPUs (AMD EPYC).", "RPBE single points of the bicrystal and the perfect crystal, in our DFT code (56 atoms): 463 s on 16 vCPUs (AMD EPYC).", "RPBE single point of the cleaved cell, in our DFT code (56 atoms): 553 s on 16 vCPUs (Intel Xeon)."]}